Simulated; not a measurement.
{"formula": "Ba2CaReO6", "space_group": "P-1", "property": "surface energy and work function", "of": {"face": "(1 1 1)", "termination": "half a plane of Ca, with Ba at 1.20 Å beneath it as cut"}, "method": {"name": "r²SCAN on a slab", "program": "dft", "known_error": "In our r²SCAN tests on four faces of Fe and Ni, work functions were 0.25 to 1.0 eV too low, and Fe's mean surface energy matched measurement; other magnets' are untested."}, "notes": ["The slab was started in the crystal's magnetic order, and no other was tried at the face.", "The surface stress is rough: in our test on one face of a metal, it went from 0.8 to 1.9 N/m with the mesh and the thickness.", "The moments are sizes, for each element's outermost atoms, however deep those lie. Each is within a sphere whose radius is about 0.4 of its atom's shortest bond, so a change in that bond at the face changes the value by that alone.", "The cut leaves half of one plane on each side, and a face that ends in a whole plane can have very different values.", "The cut breaks 19.6 Ba–O (2.95 to 2.98 Å) and 9.8 Ca–O (2.28 Å) bonds per nm², for the two new faces together.", "The slab is bare and stoichiometric. A learned potential (PET-OMat) chose its cut and starting positions, from which r²SCAN relaxed it. A reconstruction may have been missed, and no other thickness was tried.", "The values leave out spin–orbit coupling.", "The remaining notes are on the crystal's structure and ground state.", "The crystal's structure is within 0.1 Å of space group R-3.", "The ground state's two gaps alone don't show whether spin–orbit coupling has inverted the bands.", "The magnetic orders were compared without spin–orbit coupling, which is strong on Re, and can change which is lowest.", "r²SCAN can choose the wrong magnetic order, or give one to a crystal that really has none."], "caution": "Some of these results are doubtful; see the notes after them.", "structure": {"cell": {"a": 5.902, "b": 5.903, "c": 5.905, "alpha": 60.42, "beta": 60.38, "gamma": 60.36}, "sites": [["Ba", "2i", 0.2501, 0.2501, 0.2503], ["Ca", "1a", 0, 0, 0], ["Re", "1h", 0.5, 0.5, 0.5], ["O", "2i", 0.2517, 0.2912, 0.7331], ["O", "2i", 0.2704, 0.7508, 0.7061], ["O", "2i", 0.2903, 0.7276, 0.2528]], "relaxed_in": "r²SCAN", "starting_structure": "a measured one from the Crystallography Open Database", "slab": {"atoms": 60, "thickness_A": 14.4, "surface_cell": {"a": 5.94, "b": 10.29, "gamma": 90.0}}}, "values": {"surface_energy_J_per_m2": 1.09, "work_function_eV": 1.79, "tensile_surface_stress_averaged_over_directions_N_per_m": 0.7, "outer_atoms_move_out_from_slab_middle_A": {"Ca": -0.14}, "moment_within_spheres_of_topmost_atoms_μB": {"Re": 0.35}, "their_moment_within_spheres_in_the_crystal_μB": {"Re": 0.38}}, "ground_state": {"method": "r²SCAN", "program": "dft", "energy_above_hull_meV_per_atom": 0, "magnetic_order": "antiferromagnetic", "kind_of_order_is_decided_in_this_method": false}, "notes_on_the_results": {"notes": ["Those differ slightly, which adds to the error of any difference between the runs, and can by itself fail a check.", "Another cut of this face gives 1.1 J/m², as the mean of its two sides.", "The remaining notes are on the crystal's structure and ground state.", "The crystal's relaxation began in space group I4/m with 10 atoms in the primitive cell, and didn't keep that symmetry.", "Without a U, the gap in r²SCAN of a compound with moments on an open d shell can be several times too narrow."]}, "run_times": {"this_property": ["The learned potential PET-OMat, first guess at the structure, which DFT may not use (20 atoms): 9 s on 4 vCPUs (AMD EPYC).", "The learned potential PET-OMat, screening and relaxations of candidate slabs, 4 runs: from 95 s (at most 96 atoms, 1 face) to 4.7 min (at most 200 atoms, 4 faces) on 16 vCPUs, summing to 12 min.", "r²SCAN relaxation in a fixed cell, 5 runs (spin-polarised, cell with vacuum): from 6.0 min (60 atoms, 28 k-points, 8 steps) to 12 min (80 atoms, 21 k-points, 8 steps) on 16 vCPUs, summing to 41 min.", "r²SCAN single point, 8 runs (spin-polarised): from 2.5 min (20 atoms, 700 k-points) to 34 min (80 atoms, 60 k-points, cell with vacuum) on 16 vCPUs, summing to 79 min.", "r²SCAN single point (60 atoms, 60 k-points, spin-polarised, cell with vacuum): 25 min on 16 vCPUs (Intel Xeon).", "Together these used 42 vCPU-hours.", "These runs were for 5 cuts of its faces together."]}}